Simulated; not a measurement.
{"formula": "Nb6MoIr", "space_group": "Amm2", "property": "relaxed structure and formation energy", "method": {"name": "r²SCAN", "program": "dft", "known_error": "On alloys and other crystals with few anions or none in our tests, it missed measured formation enthalpies by 0.05 eV per atom and volumes by 1.5% on average. Its competing phases and elements may have used any of our builds. Put on one zero, their energies agreed within 0.13 meV per atom in nine of ten, but about one magnetic run in fifty ended in another state."}, "notes": ["A learned potential took the relaxation's first steps, and DFT finished it. No distortion of lower symmetry was looked for, except any that an order of spins or orbitals brings, so the crystal may be unstable against one.", "The values with spin–orbit coupling rest on a further run, with no atom moved. All the others leave it out.", "The hull is built from a list of measured and predicted phases of these elements, in the same method. Most of those were relaxed by a learned potential and then loosely by DFT, which in a few left the potential's cell as it was.", "In our tests the cohesive energies of 22 transition metals missed by 0.4 eV per atom on average, and a compound carries its elements' errors in proportion.", "The states at the Fermi level are averaged over about 0.1 eV.", "A label such as Nb1 counts that element's sites, in the structure's order.", "The formation energy is relative to bcc Nb, bcc Mo and fcc Ir.", "Our list of phases has no other structure of this formula, so none was compared."], "structure": {"cell": {"a": 4.566, "b": 6.483, "c": 9.205}, "sites": [["Nb", "2a", 0, 0, 0], ["Nb", "2b", 0.5, 0, 0.2493], ["Nb", "4d", 0, 0.2497, 0.2501], ["Nb", "4e", 0.5, 0.2468, 0.4998], ["Mo", "2a", 0, 0, 0.5], ["Ir", "2b", 0.5, 0, 0.7504]], "relaxed_in": "r²SCAN", "before_relaxation": {"source": "a calculated one from the Alexandria database", "space_group": "Amm2", "cell": {"a": 4.592, "b": 6.519, "c": 9.239}, "sites": [["Nb", "2a", 0, 0, 0], ["Nb", "2b", 0.5, 0, 0.2491], ["Nb", "4d", 0, 0.25, 0.2498], ["Nb", "4e", 0.5, 0.2466, 0.4997], ["Mo", "2a", 0, 0, 0.4997], ["Ir", "2b", 0.5, 0, 0.7503]]}}, "values": {"formation_energy_eV_per_atom": -0.256, "energy_above_hull_meV_per_atom": 25, "cohesive_energy_eV_per_atom": 6.67, "band_gap_eV": 0.0, "states_at_fermi_level_per_eV_per_atom": 0.51, "unenhanced_sommerfeld_coefficient_mJ_per_K2_per_mol_of_atoms": 1.19, "density_g_per_cm3": 10.31, "volume_Å3_per_atom": 17.03, "magnetic_order": "none", "formation_energy_with_spin_orbit_eV_per_atom": -0.26, "band_gap_with_spin_orbit_eV": 0.0, "states_at_fermi_level_with_spin_orbit_per_eV_per_atom": 0.51, "dimensions_of_bonding": 3, "is_polar": true, "nearest_neighbours_Å": {"Nb–Mo": 2.79, "Nb–Ir": 2.8, "Nb–Nb": 2.8}, "neighbours": {"Nb1": "10 Nb (6 at 2.81, 2 at 2.82 and 2 at 3.24 Å), 2 Ir at 3.24 Å and 2 Mo at 3.24 Å", "Nb2": "10 Nb (8 at 2.80 to 2.82 and 2 at 3.24 Å), 2 Ir at 3.24 Å and 2 Mo at 3.25 Å", "Nb3": "10 Nb (4 at 2.80 to 2.82 and 6 at 3.24 to 3.25 Å), 2 Ir at 2.80 Å and 2 Mo at 2.81 and 2.82 Å", "Nb4": "2 Mo at 2.79 Å, 10 Nb (4 at 2.81 to 2.82 and 6 at 3.20 to 3.28 Å) and 2 Ir at 2.81 and 2.82 Å", "Mo": "12 Nb (8 at 2.79 to 2.82 and 4 at 3.24 to 3.25 Å) and 2 Ir at 3.24 Å", "Ir": "12 Nb (8 at 2.80 to 2.82 and 4 at 3.24 Å) and 2 Mo at 3.24 Å"}, "lowest_mixture_of_other_formulas": [{"formula": "Nb3Ir", "space_group": "Pm-3n", "share_of_atoms": 0.444, "formation_energy_eV_per_atom": -0.487, "structure_is_from": "the Materials Project"}, {"formula": "Nb2Mo", "space_group": "I4/mmm", "share_of_atoms": 0.333, "formation_energy_eV_per_atom": -0.1, "structure_is_from": "Alexandria"}, {"formula": "Nb14MoIr", "space_group": "P4/mmm", "share_of_atoms": 0.222, "formation_energy_eV_per_atom": -0.141, "structure_is_from": "Alexandria"}], "energy_above_that_mixture_meV_per_atom": 25}, "notes_on_the_results": {"notes": ["No lower state came from starting with parallel or opposed spins."]}, "run_times": {"relaxation_and_ground_state": ["The learned potential PET-MAD, first guess at the structure, which DFT may not use (8 atoms): 9 s on 4 vCPUs (AMD EPYC).", "r²SCAN single point, 8 runs (8 atoms): from 11 s (240 k-points, light settings) to 27 s (672 k-points) on 4 vCPUs (AMD EPYC), summing to 2.4 min.", "r²SCAN single point, 4 runs (16 atoms, spin-polarised, light settings): from 15 s (120 k-points) to 21 s (128 k-points) on 16 vCPUs (AMD EPYC), summing to 72 s.", "r²SCAN relaxation, 2 runs (8 atoms): 12 s (256 k-points, 6 steps) and 21 s (672 k-points, 5 steps) on 16 vCPUs (AMD EPYC).", "r²SCAN single point with band energies (8 atoms, 360 k-points, bands at 275 k-points): 13 s on 16 vCPUs (AMD EPYC).", "r²SCAN single point with density of states (8 atoms, 175 k-points, 1,400-point k-mesh for the density of states): 12 s on 16 vCPUs (AMD EPYC).", "r²SCAN+SOC single point with density of states (8 atoms, 175 k-points, 1,400-point k-mesh for the density of states): 39 s on 16 vCPUs (AMD EPYC).", "Together these used 55 vCPU-minutes."]}}